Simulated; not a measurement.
{"formula": "CrSi2", "space_group": "P6_222", "property": "refractive index and optical absorption", "method": {"name": "r²SCAN by independent particles, moved to HSE06's gap, without excitons, local fields, phonons or spin–orbit coupling", "program": "dft", "known_error": "In our test on pyrite, in which so large a shift was set by d levels, this method put the edge of absorption over 1 eV too high."}, "notes": ["The onsets share the error of HSE06's gap. In our tests on eight compounds of Cr, Fe, Co or Ni without moments, HSE06's gap was always wider than the measured one, by 0.5 to 2.3 eV, about as much as it lay above plain r²SCAN's.", "The remaining notes are on the crystal's structure and ground state.", "A real form can lie above another if it is made at high pressure or temperature. DFT can also misrank two forms, as r²SCAN puts rutile above anatase, and hcp Co above bcc.", "r²SCAN puts the magnetic metals Cr, Fe and Co too low in energy beside many of their compounds, so one that has been made can seem unstable, most of all where that element is among its competing phases.", "In an intermetallic compound, boride, carbide or silicide of a transition metal, the gap in r²SCAN can be too wide as well as too narrow."], "caution": "Some of these results are doubtful; see the notes after them.", "structure": {"cell": {"a": 4.365, "c": 6.314}, "sites": [["Cr", "3c", 0.5, 0, 0], ["Si", "6i", 0.1661, 0.3322, 0]], "relaxed_in": "r²SCAN", "starting_structure": "a measured one from the Crystallography Open Database"}, "values": {"refractive_index_at_long_wavelengths": 4.54, "electronic_permittivity": 20.6, "refractive_index_at_589_nm": 5.85, "refractive_index_at_589_nm_by_polarisation": {"across c": 6.34, "along c": 4.79}, "birefringence_at_long_wavelengths": 0.279, "birefringence_at_589_nm": 1.545, "abbe_number": null, "onset_of_direct_absorption_at_1_per_μm_eV": 1.73, "onset_above_band_gap_eV": 0.35, "onset_of_direct_absorption_at_10_per_μm_eV": 1.96, "direct_absorption_at_589_nm_per_μm": 25, "efficiency_of_an_ideal_solar_cell_0.5_μm_thick_by_direct_absorption_percent": 22.1}, "measured": ["Measured: electronic permittivity 28.1.", "Measured on CrSi2 (P6222): refractive index 1.214 (at 193.7 nm, polycrystalline film, synchrotron ellipsometry).", "Measured on CrSi2 (P6222): refractive index 2.458 (at 400 nm, polycrystalline film).", "Measured on CrSi2 (P6222): refractive index 2.702 (at 590.4 nm, polycrystalline film).", "Measured on CrSi2 (P6222): refractive index 0.946 (at 163.1 nm, polycrystalline film, synchrotron ellipsometry).", "Measured on CrSi2 (P6222): refractive index 2.732 (at 619.9 nm, polycrystalline film).", "Measured on CrSi2 (P6222): refractive index 5.462 (at 1549.8 nm, polycrystalline film).", "Measured on CrSi2 (P6222): refractive index 5.3 (film, optical constants measured by Bost and Mahan)."], "ground_state": {"method": "r²SCAN", "program": "dft", "energy_above_hull_meV_per_atom": 21, "magnetic_order": "none"}, "notes_on_the_results": {"notes": ["The shift to HSE06's gap, of 0.82 eV, is probably set by d or f levels. It would then be false for the other transitions, and this spectrum far from the real one.", "Every transition is moved up by 0.82 eV, which makes the least direct gap 1.61 eV, as in HSE06. The band gap in HSE06 is 1.38 eV, and without phonons nothing is absorbed between the two.", "The transition across r²SCAN's least direct gap, at L, is weak: its Kane energy 2|p|²/m is 0.02 eV, as a mean over polarisations (0.02 across c and 0.00 along c). No transition at that point up to 3.0 eV higher has a mean Kane energy of 1 eV.", "Some polarisation reaches 1 per μm at 1.70 eV, and at 1.86 eV all of them do, a spread of 0.15 eV. By axis, it is first reached at 1.70 eV across c and 1.86 eV along c.", "Up to 9 eV, the mean ε₂, smoothed, has peaks of 31 at 2.4 eV and 31 at 5.6 eV.", "Light of 589 nm lies above the direct gap, so the index there is the real part of a complex one, which we haven't tested and which can change fast with the wavelength. The mean index doesn't rise from 656 nm to 486, where it is 5.96 and 4.54, so it has no Abbe number.", "Sunlight (AM1.5G) offers 33.7 mA/cm² above the band gap of 1.38 eV, of which a film 500 nm thick on a mirror, with no reflection at its front, absorbs 22.5. With only the radiative loss of a perfect absorber with that gap, a film's efficiency would be 22.1%. That is as uncertain as the absorption near the edge.", "The shift exceeds the gap that it corrects, so the strength of the absorption near the edge is uncertain.", "The remaining notes are on the crystal's structure and ground state.", "The crystal lies 21 meV per atom above another structure of this formula, one from the Materials Project in space group I4/mmm."]}, "run_times": {"this_property": ["HSE06 single point with band energies (9 atoms, 180 k-points, bands at 2 k-points): 22 s on 16 vCPUs (AMD EPYC).", "r²SCAN single point with independent-particle optics, 2 runs (9 atoms, 384 k-points): 12 s (1 k-point for the optics, 27 empty bands) and 5.5 min (40 empty bands) on 4 vCPUs (Intel Xeon).", "Together these used 29 vCPU-minutes."]}}